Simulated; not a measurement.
{"formula": "Bi2Te3", "space_group": "R-3m", "property": "a dopant's or impurity's charge states, levels and formation energy", "of": {"defect": "As on Te's site", "site": ["Te", "6c", 0, 0, 0.2137]}, "series": ["Guests on Te's site in Bi2Te3 (R-3m)", "As on Te's site in different crystals"], "results": {"r²SCAN+rVV10": {"method": {"name": "r²SCAN+rVV10 supercell at one k-point, searched from several starting structures in PBEsol, corrected for its size, and set against HSE06's band edges, with the energies of the states that are stable or nearly so from a larger supercell of 95 atoms at four k-points", "program": "VASP 6.6.1 for the supercells and the alignment of the band edges, and our DFT code for the host's permittivities, gap in HSE06 and competing phases, with our own scripts for the search, the relaxations and the size correction", "known_error": "As it's run here, 23 levels of single acceptors were 0.20 eV from measured ones on average, or 48% of their mean depth, and mostly too deep. It gave no value for 1 more, which may be the harder ones. For impurities of all sorts it missed our pass mark in Ge, since it lacked over a fifth of the levels and it often mistook the change from one guest to another: 29 levels were 24% of the gap off on average, and mostly too high. The tests of the method as it's run here weren't blind: the calculation, and our rules for which values count, were refined after results on those cases had been seen, though nothing was fitted to them. With earlier builds and no larger supercell, a blind test missed our pass mark on 15 acceptors, whose depths were 0.20 eV from measured ones on average (75% of the mean depth), and mostly too large. Formation energies were checked only for 8 interstitial 3d metals in Si, and were 0.43 eV (16%) from measured ones on average, and mostly too low.", "formation_energies": "They are VASP's, all raised by 0.01 eV, which is our DFT code's difference from it on single points at a charge of −1, each with its own elements. That is because VASP's PAW files here are lighter."}, "values": {"host_band_gap_in_HSE06_eV": 0.84, "stable_charges": [0, -1], "transition_levels": [{"charges": "0/-1", "rests_on": "a hydrogen-like model with r²SCAN's band mass", "above_valence_band_eV": 0.0, "below_conduction_band_eV": 0.84, "kind": "shallow acceptor"}], "formation_energy_with_fermi_level_at_valence_band_top_eV": {"+1": 0.95, "0": 0.81, "-1": 0.81}, "formation_energy_with_fermi_level_in_mid_gap_eV": 0.39, "growth_for_these_energies": {"favours_the_defect": "most", "chemical_potentials_from_elements_at_0_K_eV": {"As": 0.0, "Te": -0.39}, "in_equilibrium_with": ["elemental As", "solid BiAs (structure by analogy)"]}}, "bader_charges": {"method": "Bader's partition of r²SCAN+rVV10's density in our DFT code, on VASP's structures and spins, in units of e. They are usually much smaller than formal charges.", "by_the_cell's_charge": {"−1": {"guest": -0.49, "atom_that_it_replaces": -0.42, "nearest_neighbours": [{"element": "Bi", "count": 3, "mean_charge": 0.67, "in_the_perfect_crystal": 0.74}]}}}, "second_code": {"method": "Our DFT code repeated the stable states in r²SCAN+rVV10 as single points on VASP's structures and spins, with its own PAW files and its own energies of the elements. It then searched each for a lower electronic state, with the spin free and the atoms held. The structures, the band edges, any change in a larger supercell and any hydrogen-like estimate are taken from the first calculation, so those aren't checked.", "formation_energy_from_the_elements_in_mid_gap": {"VASP_eV": 0.77, "dft_eV": 0.78, "difference_as_percent": 1.0}, "search_by_charge": {"−1": "It found no state more than 0.05 eV lower."}}}, "HSE06": {"method": {"name": "HSE06 supercell at one k-point, with the atoms relaxed from where r²SCAN+rVV10 left them after a search in PBEsol, and corrected for its size, with r²SCAN+rVV10's changes of energy in a larger supercell of 95 atoms at four k-points", "program": "Our DFT code, after the semilocal runs in VASP 6.6.1, with our own scripts for the search, the relaxations and the size correction", "known_error": "As it's run here, 22 levels of single acceptors were 0.12 eV from measured ones on average, or 29% of their mean depth. It gave no value for 2 more, which may be the harder ones. For impurities of all sorts it missed our pass mark in Ge, since it lacked over a fifth of the levels and it often mistook the change from one guest to another: 30 levels were 24% of the gap off on average, and mostly too high. The tests of the method as it's run here weren't blind: the calculation, and our rules for which values count, were refined after results on those cases had been seen, though nothing was fitted to them."}, "values": {"host_band_gap_eV": 0.86, "stable_charges": [1, -1], "further_charges_may_be_stable": true, "transition_levels": [{"charges": "+1/-1", "above_valence_band_eV": 0.01, "below_conduction_band_eV": 0.85}]}}, "DD-RSH-CAM": {"method": {"name": "DD-RSH-CAM supercell at one k-point, with the atoms relaxed from where r²SCAN+rVV10 left them after a search in PBEsol, and corrected for its size, with r²SCAN+rVV10's changes of energy in a larger supercell of 95 atoms at four k-points", "program": "Our DFT code, after the semilocal runs in VASP 6.6.1, with our own scripts for the search, the relaxations and the size correction", "known_error": "As it's run here, 20 levels of single acceptors were 0.53 eV from measured ones on average, or 122% of their mean depth, and mostly too deep. We count that as a miss. It gave no value for 4 more, which may be the harder ones. For impurities of all sorts it missed our pass mark in Ge, since it lacked over a fifth of the levels and it often mistook the change from one guest to another: 30 levels were 23% of the gap off on average, and mostly too high. The tests of the method as it's run here weren't blind: the calculation, and our rules for which values count, were refined after results on those cases had been seen, though nothing was fitted to them."}, "values": {"host_band_gap_eV": 0.7, "stable_charges": [0, -1], "transition_levels": [{"charges": "0/-1", "rests_on": "a hydrogen-like model with r²SCAN's band mass", "above_valence_band_eV": 0.0, "below_conduction_band_eV": 0.7, "kind": "shallow acceptor"}]}}}, "agreement": "The functionals r²SCAN+rVV10, HSE06 and DD-RSH-CAM agree that this defect can turn negative (an acceptor level), but not on whether it can also turn positive (a donor level): in r²SCAN+rVV10 and DD-RSH-CAM it is stable at a charge of 0 and −1; in HSE06 at +1 and −1. A level counts here however deep it is, and needn't dope the crystal. Further charges may be stable in HSE06. The one level that can be compared is (0/−1): r²SCAN+rVV10 and DD-RSH-CAM make it shallow by the same hydrogen-like model, and differ by under 1% of the gap. These results aren't independent: the hybrids start from r²SCAN+rVV10's structures and spins, or from each other's, and try no other charge, and r²SCAN+rVV10 takes HSE06's band edges.", "formation_energy_from_the_elements_in_mid_gap": {"about": "The guest comes from its element at 0 K, and any atom that it replaces returns to its own, so no compound limits their chemical potentials. The Fermi level is in the middle of HSE06's gap, and each method has its own lowest charge there. The elements have r²SCAN's structures and magnetic orders in each method, but for weak moments and moves worth under 0.05 eV, and any change that r²SCAN found in a larger supercell is added in each. Unless it's noted otherwise, the r²SCAN and rev-vdW-DF2 values are VASP's, shifted by our DFT code's difference from it on single points in r²SCAN. The HSE06 value comes from the same code and supercells as its levels, with no dispersion forces. The rev-vdW-DF2 value comes from single points in VASP on r²SCAN's structures and spins, at each charge within 0.5 eV of the lowest in r²SCAN. HSE06's and rev-vdW-DF2's formation energies haven't been checked against measurements.", "r²SCAN+rVV10": {"program": "VASP, shifted towards our DFT code", "charge": -1, "energy_eV": 0.78}, "HSE06": {"program": "our DFT code", "charge": -1, "energy_eV": 0.79, "by_charge_with_fermi_level_at_valence_band_top_eV": {"+1": 1.2, "−1": 1.23}}, "rev-vdW-DF2": {"program": "VASP, shifted towards our DFT code", "charge": -1, "energy_eV": 0.67}, "agreement": {"on_the_sign": "they agree", "spread_eV": 0.12, "spread_as_percent_of_the_mean_size": 16}}, "explaining_quantities": {"about": "These are for the first supercell, and the charges that came out stable, except those whose energy is only an estimate. Each functional relaxes from the last one's structure, and stops once it's predicted to gain under 8 meV more (16 in r²SCAN, after its first step), so distances may be a few hundredths of an Å off its own minimum, or still the last one's. One k-point can split bonds that should be equal, by as much as 6% for a soft centre in a narrow gap, and so a splitting of that size doesn't show a real distortion. A guest's move off its site may be false too. Orbitals are Kohn–Sham ones at the supercell's one k-point, which misses the band edges, and count from that functional's own valence-band top with no correction for the cell's charge, so they aren't transition levels. The nearest atoms needn't all be bonded.", "host_band_edges_on_r²SCAN+rVV10's_structure_with_the_mean_potentials_aligned": {"r²SCAN+rVV10": {"valence_band_top_eV": 0.0, "conduction_band_bottom_eV": 0.66}, "HSE06": {"valence_band_top_eV": -0.18, "conduction_band_bottom_eV": 0.66}}, "host_static_permittivity_in_r²SCAN_principal_values": [23.5, 102.9, 102.9], "r²SCAN+rVV10": {"moments_and_shares": "within VASP's atomic spheres", "nearest_atoms_of_the_replaced_atom_Å": {"Bi": [3.05, 3.08, 3.11], "Te": [3.75, 3.81]}, "by_charge": {"-1": {"no_atom_moved_in_this_functional": true, "nearest_atoms_Å": {"Bi": [2.82, 2.85, 2.87], "Te": [3.75, 3.83]}, "guest_off_its_site_Å": 0.04, "largest_move_of_a_host_atom_Å": 0.22, "the_cell's_moment_μB": 0, "highest_filled_orbital": {"eV": -0.26, "percent_on_the_guest": 5}, "lowest_empty_orbital": {"eV": 1.16, "percent_on_the_guest": 1}}}}, "HSE06": {"moments_and_shares": "Hirshfeld's and Voronoi's, in our DFT code", "nearest_atoms_of_the_replaced_atom_Å": {"Bi": [3.05, 3.07, 3.09]}, "by_charge": {"+1": {"nearest_atoms_Å": {"Te": [2.63], "Bi": [2.88, 2.98]}, "guest_off_its_site_Å": 0.6, "largest_move_of_a_host_atom_Å": 0.69, "the_cell's_moment_μB": 0, "highest_filled_orbital": {"eV": -0.33, "percent_on_the_guest": 2}, "lowest_empty_orbital": {"eV": 0.99, "percent_on_the_guest": 10}}, "-1": {"no_atom_moved_in_this_functional": true, "nearest_atoms_Å": {"Bi": [2.81, 2.84, 2.86]}, "guest_off_its_site_Å": 0.04, "largest_move_of_a_host_atom_Å": 0.22, "the_cell's_moment_μB": 0, "highest_filled_orbital": {"eV": -0.24, "percent_on_the_guest": 6}, "lowest_empty_orbital": {"eV": 1.44, "percent_on_the_guest": 1}}}}, "DD-RSH-CAM": {"moments_and_shares": "Hirshfeld's and Voronoi's, in our DFT code", "nearest_atoms_of_the_replaced_atom_Å": {"Bi": [3.05, 3.08, 3.11], "Te": [3.75, 3.81]}, "by_charge": {"-1": {"no_atom_moved_in_this_functional": true, "nearest_atoms_Å": {"Bi": [2.82, 2.85, 2.87], "Te": [3.75, 3.83]}, "guest_off_its_site_Å": 0.04, "largest_move_of_a_host_atom_Å": 0.22, "the_cell's_moment_μB": 0, "highest_filled_orbital": {"eV": -0.28, "percent_on_the_guest": 6}, "lowest_empty_orbital": {"eV": 1.26, "percent_on_the_guest": 1}}}}}, "structure": {"host": {"relaxed_in": "r²SCAN+rVV10", "relaxed_by": "our DFT code", "cell": {"a": 4.395, "c": 31.38}, "sites": [["Bi", "6c", 0, 0, 0.3984], ["Te", "3a", 0, 0, 0], ["Te", "6c", 0, 0, 0.2137]], "starting_structure": "a measured one from the Crystallography Open Database"}, "defect_in_r²SCAN+rVV10": {"supercell_vectors_Å": [[-10.987, 3.806, 0.0], [-2.197, 6.344, -10.46], [-2.197, -8.881, -10.46]], "the_16_nearest_atoms_from_the_guest_by_charge_Å": {"-1": [["Bi", -0.04, 2.32, 1.59], ["Bi", 2.04, -1.2, 1.59], ["Bi", -2.08, -1.2, 1.58], ["Te", 2.12, 1.17, -2.86], ["Te", -2.23, 1.16, -2.89], ["Te", -0.03, -2.61, -2.89], ["Te", -2.16, -3.78, -0.07], ["Te", 2.18, 3.78, -0.04], ["Te", -4.37, 0.03, -0.06], ["Te", 2.19, -3.78, -0.05], ["Te", 4.37, 0.02, -0.05], ["Te", -2.21, 3.78, -0.05], ["Te", 2.17, 1.23, 3.78], ["Te", -2.25, 1.22, 3.78], ["Te", -0.02, -2.58, 3.76], ["Bi", -0.04, 2.46, -4.63]]}}}, "notes": {"on all the methods": ["Charges from +1 to −1 were calculated, in a supercell of 50 atoms whose images lie 11.6 Å apart. There, at one mean-value k-point, away from Γ, VASP relaxed 65 defect structures with PBEsol, and then, with r²SCAN+rVV10, the best at each charge that the defect held. A relaxation stops, often at its first step in the second functional, once it is predicted to gain under 4 meV more in the first or 8 meV in the second (16 after its first step), and that gain is counted. One that runs out of steps may have up to 50 meV left. The size correction (after Kumagai and Oba) uses a static permittivity of 23 to 103 by axis. Of the structures in PBEsol, 16 began from random distortions on the reported site, at charges of +1 and −1, and ten of these came to no usable end. Where PBEsol left other forms near the best there, the lowest few were relaxed in r²SCAN+rVV10 too. Last, two in PBEsol began from the best structure of a nearby charge. That stage found no clearly lower state that is counted. Each of two sites of Te had its own search through the charges. The numbers here are for the site Te2, on which the defect costs least in r²SCAN+rVV10, to within 0.05 eV, at a charge of +1.", "The levels on the other site are only for information, and are from r²SCAN+rVV10's energies in the first supercell, counted from HSE06's valence-band top. On Te1 it costs 0.08 eV more in mid-gap, and has (0/−1) shallow, under 0.01 eV from the valence-band top by a hydrogen-like model.", "Only the nearest neighbours are listed, so longer bonds may be left out.", "An element's sites are numbered in the order in which the structure lists them.", "Every value leaves out spin–orbit coupling, which in r²SCAN+rVV10 narrows the host's gap by 0.60 eV (88%).", "The host was relaxed with its symmetry kept. On a coarser k-mesh that both codes took, VASP's gap with the supercell's PAW files differs from our DFT code's in HSE06 by −0.060 eV (−7.1%), and in DD-RSH-CAM by −0.023 eV (−3.4%). The conduction-band bottom is set by our DFT code's gap, so depths below it from VASP's cells would change by as much against VASP's own.", "DD-RSH-CAM's share of exact exchange comes from the electronic permittivity in r²SCAN, and wasn't made self-consistent. Fitted to the screening in the random-phase approximation on r²SCAN's bands, its inverse range is 1.16 Å⁻¹.", "Spin–orbit coupling closes the host's gap in r²SCAN, or nearly does, and may invert its bands, so that gap's change may understate how far the edges move.", "The search can still miss a lower structure. In 91 settled defects of a random sample, twelve further random starting structures at each charge that they held lowered the least energy at some Fermi level by over 0.1 eV in 11, in r²SCAN's first supercell. The median of those falls was 0.4 eV (17% of the gap), and the largest 1.9 eV. Counting unstable charges too, 27 of 424 states fell by over 0.1 eV. This record's values include no such further random structures.", "To scale any error here, 0.1 eV is 12% of this crystal's gap in HSE06. The tests and other runs of ours that the methods' notes cite mostly used earlier builds of the programs."], "on r²SCAN+rVV10": ["Aligned by the mean electrostatic potential, HSE06's valence-band top lies 0.18 eV below r²SCAN+rVV10's, and its conduction-band bottom level with r²SCAN+rVV10's, whose gap is 0.66 eV with the supercell's settings. Unless it is said below, a deep level stays put while those edges move, so its depth changes by that edge's shift.", "With r²SCAN+rVV10, VASP also relaxed the states that are stable or nearly so in a larger supercell, of 95 atoms whose images lie 15.2 Å apart, and corrected them likewise. That changed their energies by +0.27 eV at +1 and −0.02 eV at −1. In that cell they and the perfect crystal were last relaxed with four k-points in place of one, which by itself changed their energies by up to 0.12 eV. The results include those changes, while the structures are the first cell's. Any other charge takes the change of the nearest one that was repeated. Counting from the valence-band top, the first cell alone gave (+1/−1) at 0.08 eV.", "The level (0/−1) is shallow: no deeper state of its hole was found by a search that began in PBEsol, and a hydrogen-like model with a calculated band mass of 0.22 free-electron masses binds it by under 0.01 eV. No positive state was found to be stable in the gap (though the crossing (+1/−1) lies only 0.07 eV inside the valence band).", "At a charge of −1, it has 3 Bi at 2.82 to 2.87 Å, where Te had 3 Bi at 3.06 Å.", "At a charge of +1 it or the atoms near it can rearrange, but the best such structure that was found misses being stable by 0.15 eV where it comes nearest: it has 1 Te at 2.66 Å and 2 Bi at 2.89 to 3.00 Å, where Te had 3 Bi at 3.06 Å (of which 1 Bi is now 3.87 Å away), and lies 0.6 Å off the site.", "With the Fermi level less than 0.04 eV below the conduction-band bottom its energy is below zero, so it would form until it had pushed the Fermi level back.", "The chemical potentials rest on energies at 0 K in r²SCAN+rVV10, by our DFT code, of the elements, the host and any competing phases, each relaxed within its symmetry and searched for lower magnetic states in small cells. Those phases were picked from lists of known and predicted crystals by earlier calculations and learned potentials' estimates, so one may have been missed. Unmeasured cells that seem to be only the host with a little of the guest weren't counted.", "The potentials depend on a compound of which our lists have no measured structure. If it isn't really so stable, the defect would usually cost less."], "on HSE06": ["Our DFT code then relaxed the perfect cell and three of the defect's structures in HSE06, on the same lattice but without dispersion forces. The perfect cell's atoms moved by up to 0.03 Å, which gained 0.03 eV, and the defect's structures were given the same moves beforehand. The valence-band top and the gap of 0.86 eV are HSE06's by our DFT code for the crystal's own cell, whose atoms were relaxed likewise, but on a k-mesh and with its symmetry kept. That widened the gap by 0.02 eV.", "At each structure's end our DFT code searched for a lower electronic state, with the net spin free. The atoms were held in that search, so it can miss a state that is lower only once they have moved. For the states that count it found none more than 0.03 eV lower.", "With r²SCAN+rVV10, VASP also relaxed the states that are stable or nearly so in a larger supercell, of 95 atoms whose images lie 15.2 Å apart, and corrected them likewise. That changed their energies by +0.27 eV at +1 and −0.02 eV at −1. In that cell they and the perfect crystal were last relaxed with four k-points in place of one, which by itself changed their energies by up to 0.12 eV. HSE06 wasn't run in that cell, and its energies at those charges are given the same changes. Any other charge takes the change of the nearest one that was repeated.", "As the Fermi level rises through the gap, the defect's charge goes from +1 to −1. (+1/−1) lies 0.01 eV above the valence-band top and 0.85 eV below the conduction-band bottom. It takes more than one electron at once, but there the charge 0 lies 0.01 eV higher by a hydrogen-like estimate, so near that a negative U isn't shown.", "Counting from the valence-band top, the study from r²SCAN+rVV10's energies, in HSE06's gap of 0.84 eV on r²SCAN's structure, has (0/−1) shallow, under 0.01 eV from the valence-band top by a hydrogen-like model.", "At a charge of −1, it has 3 Bi at 2.81 to 2.86 Å, where Te had 3 Bi at 3.05 Å. At a charge of +1, it has 1 Te at 2.63 Å and 2 Bi at 2.88 to 2.98 Å, where Te had 3 Bi at 3.05 Å (of which 1 Bi is now 3.91 Å away), and lies 0.6 Å off the site.", "The defect's own relaxation in HSE06 gained 0.03 eV at +1, 0.00 eV at 0 and 0.00 eV at −1.", "A charge of 0 came out stable in r²SCAN, and here its energy is only an estimate, so the level that skips it may be false.", "The level (+1/−1) lies so near the valence-band top that the charge +1 may not be stable."], "on DD-RSH-CAM": ["Our DFT code then relaxed the perfect cell and three of the defect's structures in DD-RSH-CAM, on the same lattice but without dispersion forces. The perfect cell's atoms hardly moved. The valence-band top and the gap of 0.70 eV are DD-RSH-CAM's by our DFT code for the crystal's own cell, whose atoms were relaxed likewise, but on a k-mesh and with its symmetry kept. That hardly changed the gap. DD-RSH-CAM's share of exact exchange falls from 100% at short range to 4% at long range, which is the inverse of the crystal's electronic permittivity, and is half way between at 0.4 Å.", "At each structure's end our DFT code searched for a lower electronic state, with the net spin free. The atoms were held in that search, so it can miss a state that is lower only once they have moved. For the states that count it found none more than 0.03 eV lower.", "With r²SCAN+rVV10, VASP also relaxed the states that are stable or nearly so in a larger supercell, of 95 atoms whose images lie 15.2 Å apart, and corrected them likewise. That changed their energies by +0.27 eV at +1 and −0.02 eV at −1. In that cell they and the perfect crystal were last relaxed with four k-points in place of one, which by itself changed their energies by up to 0.12 eV. DD-RSH-CAM wasn't run in that cell, and its energies at those charges are given the same changes. Any other charge takes the change of the nearest one that was repeated.", "As the Fermi level rises through the gap, the defect's charge goes from 0 to −1. (0/−1) is shallow: no deeper state of its hole was found, and a hydrogen-like model with a calculated band mass of 0.22 free-electron masses binds it by under 0.01 eV. No positive state was found to be stable in the gap (though the crossing (+1/−1) lies only 0.12 eV inside the valence band).", "Counting from the valence-band top, the study from r²SCAN+rVV10's energies, in HSE06's gap of 0.8 eV, has (0/−1) shallow, under 0.01 eV from the valence-band top by a hydrogen-like model.", "At a charge of −1, it has 3 Bi at 2.82 to 2.87 Å, where Te had 3 Bi at 3.06 Å.", "At a charge of +1 it can rearrange, but the best such structure that was found misses being stable by 0.24 eV where it comes nearest: it has 1 Te at 2.63 Å and 2 Bi at 2.89 to 3.00 Å, where Te had 3 Bi at 3.06 Å (of which 1 Bi is now 3.89 Å away), and lies 0.6 Å off the site.", "The defect's own relaxation in DD-RSH-CAM gained 0.01 eV at +1, 0.00 eV at 0 and 0.00 eV at −1.", "A shallow level's depth isn't the hybrid's own, since the model takes the mass and permittivity that the study in r²SCAN used."]}, "run_times": ["HSE06 single point, with a search for lower states, in our DFT code (50 atoms): 195 s on 8 vCPUs (AMD EPYC).", "HSE06 relaxation, with a search for lower states, in our DFT code (50 atoms): 16 s on one H200.", "HSE06 band edges of the host in our DFT code, 2 runs (5 atoms): 8 to 13 s each on 16 vCPUs (AMD EPYC, Intel Xeon).", "HSE06 relaxation of the host's own cell in our DFT code (5 atoms): 56 s on 8 vCPUs (Intel Xeon).", "HSE06 relaxation, with a search for lower states, in our DFT code, 3 runs (50 atoms): 407 to 1,093 s each on 8 vCPUs (Intel Xeon).", "DD-RSH-CAM single point, with a search for lower states, in our DFT code (50 atoms): 228 s on 8 vCPUs (AMD EPYC).", "DD-RSH-CAM relaxation, with a search for lower states, in our DFT code, 4 runs (50 atoms): 136 to 1,513 s each on 8 vCPUs (AMD EPYC, Intel Xeon).", "DD-RSH-CAM band edges of the host in our DFT code (5 atoms): 8 s on 16 vCPUs (AMD EPYC).", "DD-RSH-CAM relaxation of the host's own cell in our DFT code (5 atoms): 15 s on 8 vCPUs (AMD EPYC).", "HSE06 single point of a reference in our DFT code, 2 runs (2 to 3 atoms): 22 to 28 s each on 8 vCPUs (AMD EPYC).", "r²SCAN+rVV10 single point, with a search for lower states, in our DFT code, 2 runs (50 atoms): 113 to 145 s each on 8 vCPUs (Intel Xeon).", "r²SCAN+rVV10 single point of a reference in our DFT code, 2 runs (2 to 3 atoms): 8 to 12 s each on 8 vCPUs (AMD EPYC, Intel Xeon)."]}